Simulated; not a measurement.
{"formula": "TaO2", "space_group": "Pbca", "property": "shifts of the vibrations at Γ with pressure", "method": {"name": "harmonic modes at Γ, from force constants by perturbation theory in r²SCAN, in cells with 2% less and more volume, with the shape and atoms relaxed", "program": "The DFT code, with our own scripts for the modes and their slopes", "known_error": "In our only test on a metal, Sb, the slope was nearly twice the measured one, while in 14 insulators without moments, half of 62 measured slopes, all under 10 cm⁻¹ per GPa, were met within 0.4."}, "notes": ["A Grüneisen parameter is −d ln ν/d ln V, and a slope is that times the frequency over the bulk modulus, both at zero pressure and 0 K.", "In our tests, two codes' Grüneisen parameters differed by up to 0.15 for lines above 170 cm⁻¹, and mostly by up to 0.4 for those from 90 to 150, and none under 90 was compared. For a line near 90 cm⁻¹ that pressure softens fast, they were −5.9 and −4.4.", "In our tests on 20 non-magnetic metals in r²SCAN, 1.5 times the k-points along each axis changed the highest line's Grüneisen parameter by 3% or less in 18, and by 10 and 14% in the other two.", "The k-points can move a metal's low modes far: in our tests a denser mesh raised one by half in one metal, and made a large imaginary one real in another.", "The values leave out spin–orbit coupling."], "caution": "Some of these results are doubtful; see the notes after them.", "structure": {"cell": {"a": 5.293, "b": 9.224, "c": 5.696}, "sites": [["Ta", "8c", 0.0934, 0.1207, 0.111], ["O", "8c", 0.0707, 0.7417, 0.1083], ["O", "8c", 0.2543, 0.5027, 0.3606]], "relaxed_in": "r²SCAN", "starting_structure": "a guess, made by putting other elements into another crystal's structure, and relaxing or resizing it with learned potentials"}, "values": {"highest_mode_slope_cm-1_per_GPa": 4.6, "highest_mode_gruneisen_parameter": 1.25, "least_gruneisen_parameter_of_modes_from_50_cm-1": -0.19, "modes": [{"frequency_cm-1": 98, "symmetry": "Au", "allowed_in": "neither Raman nor infrared", "gruneisen_parameter": 0.1, "slope_cm-1_per_GPa": 0.1, "kinetic_energy_and_motion": "Ta 94%"}, {"frequency_cm-1": 112, "symmetry": "B1u", "allowed_in": "infrared", "gruneisen_parameter": 0.7, "slope_cm-1_per_GPa": 0.4, "kinetic_energy_and_motion": "Ta 93%"}, {"frequency_cm-1": 113, "symmetry": "Ag", "allowed_in": "Raman", "gruneisen_parameter": 1.9, "slope_cm-1_per_GPa": 1.0, "kinetic_energy_and_motion": "Ta 96%"}, {"frequency_cm-1": 113, "symmetry": "B2u", "allowed_in": "infrared", "gruneisen_parameter": -0.1, "slope_cm-1_per_GPa": 0.0, "kinetic_energy_and_motion": "Ta 87%"}, {"frequency_cm-1": 122, "symmetry": "B3u", "allowed_in": "infrared", "gruneisen_parameter": 3.4, "slope_cm-1_per_GPa": 1.9, "kinetic_energy_and_motion": "Ta 95%"}, {"frequency_cm-1": 124, "symmetry": "Ag", "allowed_in": "Raman", "gruneisen_parameter": 1.1, "slope_cm-1_per_GPa": 0.7, "kinetic_energy_and_motion": "Ta 93%"}, {"frequency_cm-1": 130, "symmetry": "B3g", "allowed_in": "Raman", "gruneisen_parameter": 1.1, "slope_cm-1_per_GPa": 0.7, "kinetic_energy_and_motion": "Ta 96%"}, {"frequency_cm-1": 133, "symmetry": "B2g", "allowed_in": "Raman", "gruneisen_parameter": 1.1, "slope_cm-1_per_GPa": 0.7, "kinetic_energy_and_motion": "Ta 96%"}, {"frequency_cm-1": 134, "symmetry": "B1g", "allowed_in": "Raman", "gruneisen_parameter": 0.3, "slope_cm-1_per_GPa": 0.2, "kinetic_energy_and_motion": "Ta 90%"}, {"frequency_cm-1": 145, "symmetry": "Au", "allowed_in": "neither Raman nor infrared", "gruneisen_parameter": 1.5, "slope_cm-1_per_GPa": 1.0, "kinetic_energy_and_motion": "Ta 90%"}, {"frequency_cm-1": 166, "symmetry": "Au", "allowed_in": "neither Raman nor infrared", "gruneisen_parameter": 0.6, "slope_cm-1_per_GPa": 0.4, "kinetic_energy_and_motion": "Ta 84%, O 16%"}, {"frequency_cm-1": 174, "symmetry": "B3u", "allowed_in": "infrared", "gruneisen_parameter": 0.57, "slope_cm-1_per_GPa": 0.5, "kinetic_energy_and_motion": "Ta 81%, O 19%"}, {"frequency_cm-1": 180, "symmetry": "B2u", "allowed_in": "infrared", "gruneisen_parameter": 2.03, "slope_cm-1_per_GPa": 1.7, "kinetic_energy_and_motion": "Ta 96%"}, {"frequency_cm-1": 182, "symmetry": "B1g", "allowed_in": "Raman", "gruneisen_parameter": 1.38, "slope_cm-1_per_GPa": 1.2, "kinetic_energy_and_motion": "Ta 94%"}, {"frequency_cm-1": 187, "symmetry": "B2g", "allowed_in": "Raman", "gruneisen_parameter": 0.97, "slope_cm-1_per_GPa": 0.8, "kinetic_energy_and_motion": "Ta 81%, O 19%"}, {"frequency_cm-1": 193, "symmetry": "B1u", "allowed_in": "infrared", "gruneisen_parameter": 1.08, "slope_cm-1_per_GPa": 1.0, "kinetic_energy_and_motion": "O 69%, Ta 31%"}, {"frequency_cm-1": 195, "symmetry": "B1g", "allowed_in": "Raman", "gruneisen_parameter": 1.25, "slope_cm-1_per_GPa": 1.1, "kinetic_energy_and_motion": "Ta 79%, O 21%"}, {"frequency_cm-1": 210, "symmetry": "B3g", "allowed_in": "Raman", "gruneisen_parameter": 1.1, "slope_cm-1_per_GPa": 1.1, "kinetic_energy_and_motion": "Ta 99%"}, {"frequency_cm-1": 213, "symmetry": "Ag", "allowed_in": "Raman", "gruneisen_parameter": 0.05, "slope_cm-1_per_GPa": 0.1, "kinetic_energy_and_motion": "O 79%, Ta 21%"}, {"frequency_cm-1": 218, "symmetry": "B2g", "allowed_in": "Raman", "gruneisen_parameter": 1.24, "slope_cm-1_per_GPa": 1.3, "kinetic_energy_and_motion": "Ta 91%"}, {"frequency_cm-1": 220, "symmetry": "B1u", "allowed_in": "infrared", "gruneisen_parameter": 0.39, "slope_cm-1_per_GPa": 0.4, "kinetic_energy_and_motion": "Ta 64%, O 36%"}, {"frequency_cm-1": 228, "symmetry": "Au", "allowed_in": "neither Raman nor infrared", "gruneisen_parameter": 0.28, "slope_cm-1_per_GPa": 0.3, "kinetic_energy_and_motion": "O 80%, Ta 20%"}, {"frequency_cm-1": 232, "symmetry": "B3g", "allowed_in": "Raman", "gruneisen_parameter": 0.89, "slope_cm-1_per_GPa": 0.9, "kinetic_energy_and_motion": "Ta 98%"}, {"frequency_cm-1": 238, "symmetry": "B1g", "allowed_in": "Raman", "gruneisen_parameter": 0.75, "slope_cm-1_per_GPa": 0.8, "kinetic_energy_and_motion": "O 78%, Ta 22%"}, {"frequency_cm-1": 243, "symmetry": "Ag", "allowed_in": "Raman", "gruneisen_parameter": 0.18, "slope_cm-1_per_GPa": 0.2, "kinetic_energy_and_motion": "O 70%, Ta 30%"}, {"frequency_cm-1": 244, "symmetry": "B2u", "allowed_in": "infrared", "gruneisen_parameter": -0.19, "slope_cm-1_per_GPa": -0.2, "kinetic_energy_and_motion": "O 91%"}, {"frequency_cm-1": 268, "symmetry": "B1u", "allowed_in": "infrared", "gruneisen_parameter": 0.75, "slope_cm-1_per_GPa": 0.9, "kinetic_energy_and_motion": "O 85%, Ta 15%"}, {"frequency_cm-1": 269, "symmetry": "B3u", "allowed_in": "infrared", "gruneisen_parameter": 0.92, "slope_cm-1_per_GPa": 1.1, "kinetic_energy_and_motion": "O 91%"}, {"frequency_cm-1": 273, "symmetry": "B2g", "allowed_in": "Raman", "gruneisen_parameter": 2.01, "slope_cm-1_per_GPa": 2.5, "kinetic_energy_and_motion": "O 95%"}, {"frequency_cm-1": 278, "symmetry": "B2g", "allowed_in": "Raman", "gruneisen_parameter": 0.19, "slope_cm-1_per_GPa": 0.2, "kinetic_energy_and_motion": "O 77%, Ta 23%"}, {"frequency_cm-1": 294, "symmetry": "Ag", "allowed_in": "Raman", "gruneisen_parameter": 1.04, "slope_cm-1_per_GPa": 1.4, "kinetic_energy_and_motion": "Ta 52%, O 48%"}, {"frequency_cm-1": 309, "symmetry": "B3g", "allowed_in": "Raman", "gruneisen_parameter": 0.73, "slope_cm-1_per_GPa": 1.1, "kinetic_energy_and_motion": "O 99%"}, {"frequency_cm-1": 313, "symmetry": "B3u", "allowed_in": "infrared", "gruneisen_parameter": 1.32, "slope_cm-1_per_GPa": 1.9, "kinetic_energy_and_motion": "O 90%"}, {"frequency_cm-1": 328, "symmetry": "Au", "allowed_in": "neither Raman nor infrared", "gruneisen_parameter": 0.86, "slope_cm-1_per_GPa": 1.3, "kinetic_energy_and_motion": "O 100%"}, {"frequency_cm-1": 354, "symmetry": "B3g", "allowed_in": "Raman", "gruneisen_parameter": 0.67, "slope_cm-1_per_GPa": 1.1, "kinetic_energy_and_motion": "O 99%"}, {"frequency_cm-1": 361, "symmetry": "Ag", "allowed_in": "Raman", "gruneisen_parameter": 2.41, "slope_cm-1_per_GPa": 4.0, "kinetic_energy_and_motion": "O 97%; stretches Ta–O"}, {"frequency_cm-1": 367, "symmetry": "B3u", "allowed_in": "infrared", "gruneisen_parameter": 1.88, "slope_cm-1_per_GPa": 3.2, "kinetic_energy_and_motion": "O 94%"}, {"frequency_cm-1": 374, "symmetry": "B2u", "allowed_in": "infrared", "gruneisen_parameter": 1.22, "slope_cm-1_per_GPa": 2.1, "kinetic_energy_and_motion": "O 94%"}, {"frequency_cm-1": 374, "symmetry": "B1g", "allowed_in": "Raman", "gruneisen_parameter": 0.39, "slope_cm-1_per_GPa": 0.7, "kinetic_energy_and_motion": "O 95%"}, {"frequency_cm-1": 389, "symmetry": "Au", "allowed_in": "neither Raman nor infrared", "gruneisen_parameter": 1.92, "slope_cm-1_per_GPa": 3.5, "kinetic_energy_and_motion": "O 96%; stretches Ta–O"}, {"frequency_cm-1": 406, "symmetry": "B1u", "allowed_in": "infrared", "gruneisen_parameter": 1.91, "slope_cm-1_per_GPa": 3.6, "kinetic_energy_and_motion": "O 99%; stretches Ta–O"}, {"frequency_cm-1": 422, "symmetry": "B2u", "allowed_in": "infrared", "gruneisen_parameter": 1.71, "slope_cm-1_per_GPa": 3.3, "kinetic_energy_and_motion": "O 95%; stretches Ta–O"}, {"frequency_cm-1": 428, "symmetry": "B3g", "allowed_in": "Raman", "gruneisen_parameter": 1.61, "slope_cm-1_per_GPa": 3.2, "kinetic_energy_and_motion": "O 99%"}, {"frequency_cm-1": 446, "symmetry": "B1g", "allowed_in": "Raman", "gruneisen_parameter": 1.64, "slope_cm-1_per_GPa": 3.4, "kinetic_energy_and_motion": "O 99%; stretches Ta–O"}, {"frequency_cm-1": 454, "symmetry": "B2g", "allowed_in": "Raman", "gruneisen_parameter": 1.1, "slope_cm-1_per_GPa": 2.3, "kinetic_energy_and_motion": "O 100%"}, {"frequency_cm-1": 458, "symmetry": "B3u", "allowed_in": "infrared", "gruneisen_parameter": 1.5, "slope_cm-1_per_GPa": 3.2, "kinetic_energy_and_motion": "O 90%; stretches Ta–O"}, {"frequency_cm-1": 467, "symmetry": "Ag", "allowed_in": "Raman", "gruneisen_parameter": 1.57, "slope_cm-1_per_GPa": 3.4, "kinetic_energy_and_motion": "O 98%; stretches Ta–O"}, {"frequency_cm-1": 481, "symmetry": "B2u", "allowed_in": "infrared", "gruneisen_parameter": 1.3, "slope_cm-1_per_GPa": 2.9, "kinetic_energy_and_motion": "O 94%"}, {"frequency_cm-1": 486, "symmetry": "B1u", "allowed_in": "infrared", "gruneisen_parameter": 1.56, "slope_cm-1_per_GPa": 3.5, "kinetic_energy_and_motion": "O 94%; stretches Ta–O"}, {"frequency_cm-1": 489, "symmetry": "B1g", "allowed_in": "Raman", "gruneisen_parameter": 1.45, "slope_cm-1_per_GPa": 3.3, "kinetic_energy_and_motion": "O 97%; stretches Ta–O"}, {"frequency_cm-1": 520, "symmetry": "Au", "allowed_in": "neither Raman nor infrared", "gruneisen_parameter": 1.29, "slope_cm-1_per_GPa": 3.1, "kinetic_energy_and_motion": "O 95%; stretches Ta–O"}, {"frequency_cm-1": 522, "symmetry": "B3g", "allowed_in": "Raman", "gruneisen_parameter": 1.05, "slope_cm-1_per_GPa": 2.5, "kinetic_energy_and_motion": "O 100%; stretches Ta–O"}, {"frequency_cm-1": 526, "symmetry": "B2g", "allowed_in": "Raman", "gruneisen_parameter": 0.99, "slope_cm-1_per_GPa": 2.4, "kinetic_energy_and_motion": "O 99%; stretches Ta–O"}, {"frequency_cm-1": 545, "symmetry": "B2u", "allowed_in": "infrared", "gruneisen_parameter": 1.99, "slope_cm-1_per_GPa": 5.0, "kinetic_energy_and_motion": "O 96%; stretches Ta–O"}, {"frequency_cm-1": 556, "symmetry": "B1u", "allowed_in": "infrared", "gruneisen_parameter": 1.98, "slope_cm-1_per_GPa": 5.1, "kinetic_energy_and_motion": "O 96%; stretches Ta–O"}, {"frequency_cm-1": 563, "symmetry": "Ag", "allowed_in": "Raman", "gruneisen_parameter": 1.75, "slope_cm-1_per_GPa": 4.6, "kinetic_energy_and_motion": "O 98%; stretches Ta–O"}, {"frequency_cm-1": 569, "symmetry": "B3g", "allowed_in": "Raman", "gruneisen_parameter": 1.71, "slope_cm-1_per_GPa": 4.5, "kinetic_energy_and_motion": "O 97%; stretches Ta–O"}, {"frequency_cm-1": 585, "symmetry": "B2g", "allowed_in": "Raman", "gruneisen_parameter": 1.82, "slope_cm-1_per_GPa": 4.9, "kinetic_energy_and_motion": "O 98%; stretches Ta–O"}, {"frequency_cm-1": 586, "symmetry": "B3u", "allowed_in": "infrared", "gruneisen_parameter": 1.78, "slope_cm-1_per_GPa": 4.8, "kinetic_energy_and_motion": "O 98%; stretches Ta–O"}, {"frequency_cm-1": 624, "symmetry": "Au", "allowed_in": "neither Raman nor infrared", "gruneisen_parameter": 1.44, "slope_cm-1_per_GPa": 4.2, "kinetic_energy_and_motion": "O 98%; stretches Ta–O"}, {"frequency_cm-1": 645, "symmetry": "B1g", "allowed_in": "Raman", "gruneisen_parameter": 1.51, "slope_cm-1_per_GPa": 4.5, "kinetic_energy_and_motion": "O 98%; stretches Ta–O"}, {"frequency_cm-1": 668, "symmetry": "Ag", "allowed_in": "Raman", "gruneisen_parameter": 1.52, "slope_cm-1_per_GPa": 4.7, "kinetic_energy_and_motion": "O 99%; stretches Ta–O"}, {"frequency_cm-1": 674, "symmetry": "B1u", "allowed_in": "infrared", "gruneisen_parameter": 1.07, "slope_cm-1_per_GPa": 3.3, "kinetic_energy_and_motion": "O 99%; stretches Ta–O"}, {"frequency_cm-1": 678, "symmetry": "Au", "allowed_in": "neither Raman nor infrared", "gruneisen_parameter": 1.5, "slope_cm-1_per_GPa": 4.7, "kinetic_energy_and_motion": "O 99%; stretches Ta–O"}, {"frequency_cm-1": 737, "symmetry": "B3u", "allowed_in": "infrared", "gruneisen_parameter": 1.34, "slope_cm-1_per_GPa": 4.6, "kinetic_energy_and_motion": "O 98%; stretches Ta–O"}, {"frequency_cm-1": 738, "symmetry": "B2g", "allowed_in": "Raman", "gruneisen_parameter": 1.28, "slope_cm-1_per_GPa": 4.4, "kinetic_energy_and_motion": "O 98%; stretches Ta–O"}, {"frequency_cm-1": 751, "symmetry": "B1g", "allowed_in": "Raman", "gruneisen_parameter": 1.16, "slope_cm-1_per_GPa": 4.0, "kinetic_energy_and_motion": "O 97%; stretches Ta–O"}, {"frequency_cm-1": 767, "symmetry": "B2u", "allowed_in": "infrared", "gruneisen_parameter": 1.14, "slope_cm-1_per_GPa": 4.0, "kinetic_energy_and_motion": "O 99%; stretches Ta–O"}, {"frequency_cm-1": 791, "symmetry": "B3g", "allowed_in": "Raman", "gruneisen_parameter": 1.25, "slope_cm-1_per_GPa": 4.6, "kinetic_energy_and_motion": "O 100%; stretches Ta–O"}], "bulk_modulus_GPa": 216, "percent_change_of_axes_for_1_percent_of_volume": {"a": 0.48, "b": 0.24, "c": 0.28}}, "ground_state": {"method": "r²SCAN", "program": "dft", "energy_above_hull_meV_per_atom": 50, "magnetic_order": "none"}, "notes_on_the_results": {"notes": ["If it's really a metal, free electrons largely hide the infrared lines.", "A separate calculation of its harmonic spectrum, by frozen waves, found no imaginary mode at its own wavevectors.", "The remaining notes are on the crystal's structure and ground state.", "Another structure of this formula, in space group I4_1/a, lies 11 meV per atom below the crystal.", "The ground state's bands, in r²SCAN, touch or overlap only slightly, and that functional can close a real gap.", "Spin–orbit coupling takes the ground state's density of states at the Fermi level from 0.05 to 0.01 per eV per atom."]}, "run_times": {"this_property": ["r²SCAN relaxation in a fixed cell, 6 runs (24 atoms, 336 k-points): from 11 s (2 steps) to 74 s (6 steps) on 16 vCPUs, summing to 4.5 min.", "r²SCAN DFPT Γ-point phonons with their ground state, 3 runs (24 atoms, 336 k-points): 28 to 78 min each on 16 vCPUs, summing to 2.4 h.", "Together these used 40 vCPU-hours."]}}